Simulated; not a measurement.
{"property": "capture of carriers at a defect's level", "host": "In₀.₅Ga₀.₅As, with In and Ga in alternate (001) planes (the real alloy is mostly random)", "formula": "InGaAs2", "space_group": "P-4m2", "defect": "Ru on a site of Ga", "symbol": "Ru_Ga", "level": "(+1/0)", "series": ["Capture at the levels of Ru_Ga in In₀.₅Ga₀.₅As, with In and Ga in alternate (001) planes (the real alloy is mostly random)", "Capture at the (+1/0) level of Ru_Ga in In₀.₅Ga₀.₅As, with In and Ga in alternate (001) planes (the real alloy is mostly random), alone and with a neighbouring defect", "Capture at the (+1/0) level of defects on a site of Ga in In₀.₅Ga₀.₅As, with In and Ga in alternate (001) planes (the real alloy is mostly random)", "Capture at the (+1/0) level of Ru on a cation's site, in several hosts"], "method": "Every value is calculated by DFT, and not measured, in our plane-wave PAW DFT code. Each is under its method's name: the screened hybrid HSE06; DD-r²SCAN, which is r²SCAN with a share of 1/ε∞ = 0.086 of unscreened exact exchange; the middle-range hybrid HISS; or plain r²SCAN, whose gap is too narrow. The cell has 216 sites, on r²SCAN's lattice, with one mean-value k-point and smooth cutoffs centred on 360 eV (HSE06 and HISS) and 450 eV (DD-r²SCAN and r²SCAN). The defect's runs and the band edges take large frozen cores for As. Each charge's start came from a search of many sites, shapes and spins in r²SCAN and HSE06. HSE06 relaxed those starts. To find two states that a downhill path joins, one charge's structure is then given the other charge and relaxed. Each method relaxed both states at those spins, and followed each along the line through the minima, with closed shells kept unpolarised. Lower electronic states were searched for at both minima's structures, and not at the other points. The points take a looser SCF tolerance than the default, which moved a test's energy by under 0.2 meV. Where the carrier leaves its orbital on the defect, the difference of the two curves is extended as a straight line. Levels have Kumagai and Oba's correction (Phys. Rev. B 89, 195205), and count from that method's own band edges. The ions beyond the cell are added, as a second vibration that a point charge displaces, to the relaxation energies, Huang–Rhys factors, light, barriers and cross-sections. Cross-sections follow Alkauskas, Yan and Van de Walle (Phys. Rev. B 90, 075202), on each method's anharmonic curves. All take HSE06's electron–phonon coupling with the bands within 26 meV of the edge, uncorrected for the cell's charge, and a point charge's Sommerfeld factor at HSE06's harmonic mean mass. That analysis is by our own code. There is no spin–orbit coupling, dispersion term, vibrational entropy or narrowing of the gap by vibrations.", "lab_check": {"result": "This kind missed most of the marks that were set before it was compared with measurements. Only its levels passed. The figures are HSE06's, mostly for Si, Ge and GaN, and no gate oxide or silicon nitride was checked.", "levels": "Passed in HSE06 and DD-r²SCAN, and missed in the other two. 55 of 57 were found, and missed by 0.13 eV on average (10% of the gap), and by up to 0.67. DD-r²SCAN's missed by 0.13, HISS's by 0.18 and r²SCAN's by 0.28. Differences within a host missed by 0.14 eV, which is 90% of their mean size, though those over 0.2 eV had the right sign in 93% of pairs. The only three in oxides (Ga₂O₃ and ZnO) were all about 0.4 eV too shallow (34 to 71% of their depth). HSE06's gaps of GaN and AlN are 8% too narrow, and the other hybrids' 5 to 16% too wide. Oxides' gaps may be further off.", "relaxation_energies": "Missed. 20 were too large by 0.17 eV on average (53% of the measured mean), as an offset and not a factor, and the other hybrids' were larger still. In GaN about 0.07 eV of that comes from how the measured ones are defined. Changes within a host were good to 28%, and those over 0.1 eV had the right sign in 96% of pairs. Ten phonon energies were 37% too low, largely as they leave out the ions beyond the cell.", "light": "Missed. All 16 energies were too low, by 0.45 eV on average (17%; DD-r²SCAN's missed by 12% and HISS's by 11%) and by up to 1.3 in ZnO, though changes over 0.2 eV within a host all had the right sign. Ten widths in GaN were within 11% on average, but their order was unreliable.", "cross_sections": "Missed badly. 30 of 44 got a value. The 16 that release under three times their relaxation energy were off by a median factor of 10, and by up to 10⁵. The other 14 were off by a median factor of about 6,000, and by up to 10¹⁰ or more, nearly all too low, as were all 7 at attractive centres.", "barriers": "Missed. The cross-sections' own had a value for only 11, which missed by 0.02 eV on average, or as much as their size. Of the 16 classical barriers on the curves, 8 were under 0.1 eV, and the rest were 0.12 to 2.3 eV. So a high barrier or a small cross-section here doesn't show that the real capture is slow."}, "known_error": "A random sample, of 69 levels of 25 defects, was repeated in HSE06 in a cell about twice as large, at one k-point. In gaps over 2 eV the levels moved by 0.3% of the gap on average, the relaxation energies by 1.5% of their mean and the barriers by 5% of theirs. In narrower gaps those were 1.3%, 7% and 27%, the last mostly in a few cases. Cross-sections typically moved under twofold, but at worst by over 10⁵ (in Ge). By the later, fuller set of those repeats, about one in nine distances between the minima, and one in seven Huang–Rhys factors, moved by 10% or more. Searching 26 crossings in all coordinates changed their barriers by about 20% of their mean, and lowered 5 by over 0.1 eV. In a small cell, VASP's HSE06 repeated 172 sums of the two relaxation energies to 0.3% of their mean in the wider gaps, and to 0.5% in the narrower. In one more it ended in another electronic state, and was 55% higher. A barrier that rests on an extended curve is rough. Searching 47 defects again, with three times the random moves, found a state that was over 0.1 eV lower at 5 of their 154 stable charges (3%), all in oxides.", "definitions": "Q is the mass-weighted distance along the straight line from the higher charge's minimum (x = 0) to the lower's (x = 1). A charge's relaxation energy is its energy at the other's structure above its own minimum. Its phonon energy is from the cell's curvature along Q about that minimum, and its Huang–Rhys factor counts the phonons in its relaxation. A barrier on the curves is the least classical energy at which the two states meet, with the carrier at its band's edge. Tunnelling or a crossing off the line can make a real activation energy far lower, and a repulsive centre's field adds to it. Marcus's is (released − λ)²/4λ, for the mean relaxation energy λ, where the two are within twofold. A capture is inverted if it releases more than the final charge's relaxation energy. Light's energies are vertical ones, between the level and that band's edge. They're given where they lie in the gap and both charges keep the carrier on the defect, and don't show that it glows. A width is at half height, for a Gaussian. It takes one vibration along the line for all those in the cell, and so is narrower than they would give wherever soft and stiff ones both take part. A cross-section is for direct capture by many phonons alone, into one final structure, and is the coefficient over √(3kT/m), with the density-of-states mass. It leaves out capture through excited or hydrogen-like states, other vibrations, Auger capture and light, so a real one can be far larger. The carrier is taken to be in its band, though many oxides trap holes by themselves. A host's atom between the sites, with an empty site beside it, has sometimes just swung aside by about 1 Å, with its bonds whole. A small v is a vacancy.", "notes_with_values_in_HSE06_unless_they_name_another_method": ["Some of these results are doubtful; see the notes after them."], "band_gap_eV": {"HSE06": 0.63, "DD-r²SCAN": 0.65, "HISS": 0.95, "r²SCAN": 0.3}, "level_above_valence_band_eV": {"HSE06": 0.46, "DD-r²SCAN": 0.49, "HISS": 0.43, "r²SCAN": 0.37}, "distance_between_the_minima_u½Å": {"HSE06": 3.35, "DD-r²SCAN": 3.08, "HISS": 3.36, "r²SCAN": 2.88}, "longest_move_of_an_atom_Å": {"HSE06": 0.14, "DD-r²SCAN": 0.13, "HISS": 0.15, "r²SCAN": 0.12}, "part_of_each_relaxation_energy_from_ions_beyond_the_cell_eV": 0.02, "states": [{"charge": 1, "net_spin_μB": 0, "structure_in_HSE06": "One Ru lies on a 4-fold site of Ga, with 4 As at 2.38 Å.", "relaxation_energy_eV": {"HSE06": 0.2, "DD-r²SCAN": 0.18, "HISS": 0.24, "r²SCAN": 0.15}, "phonon_energy_meV": {"HSE06": 12, "DD-r²SCAN": 12, "HISS": 13, "r²SCAN": 11}, "Huang_Rhys_factor": {"HSE06": 16.0, "DD-r²SCAN": 14.0, "HISS": 18.0, "r²SCAN": 12.0}}, {"charge": 0, "net_spin_μB": 1, "structure_in_HSE06": "One Ru lies on a 4-fold site of Ga, with 4 As at 2.40 to 2.41 Å.", "relaxation_energy_eV": {"HSE06": 0.19, "DD-r²SCAN": 0.17, "HISS": 0.23, "r²SCAN": 0.14}, "phonon_energy_meV": {"HSE06": 12, "DD-r²SCAN": 12, "HISS": 13, "r²SCAN": 11}, "Huang_Rhys_factor": {"HSE06": 15.0, "DD-r²SCAN": 13.0, "HISS": 17.0, "r²SCAN": 11.0}}], "electron_capture": {"reaction": "Ru_Ga(+1) + e⁻ → Ru_Ga(0)", "centre": "attractive", "energy_released_eV": {"HSE06": 0.17, "DD-r²SCAN": 0.16, "HISS": 0.51, "r²SCAN": -0.07}, "barrier_rests_on_an_extended_curve_in": "HISS", "barrier_on_the_curves_eV": {"HSE06": 0.0, "DD-r²SCAN": 0.0, "HISS": 0.09, "r²SCAN": 0.08}, "Marcus's_barrier_eV": {"HSE06": 0.0, "DD-r²SCAN": 0.0, "HISS": 0.08, "r²SCAN": 0.08}, "emitted_light_eV": {"HISS": 0.28}, "its_width_at_0_K_eV": {"HISS": 0.13}, "absorbed_light_that_frees_the_carrier_eV": {"HSE06": 0.37, "DD-r²SCAN": 0.34, "HISS": 0.75, "r²SCAN": 0.08}, "doubts_on_the_cross_section": "The coupling along the line is very weak, as it is where symmetry forbids it, so other vibrations, or a band just past the edge, may carry the capture. An attractive centre often captures much faster through its hydrogen-like states.", "direct_multiphonon_cross_section_at_300_K_cm²": {"HSE06": 9.3e-17, "DD-r²SCAN": 8.5e-17, "HISS": 7.4e-18}, "its_range_among_the_hybrids_in_decades": 1.1, "in_HSE06": {"coupling_eV_per_u½Å": 0.001, "coupling_taken_at": "Ru_Ga(0)", "Sommerfeld_factor_at_300_K": 2.6, "coefficient_at_300_K_cm³_per_s": 5.6e-09, "cross_section_cm²": {"150 K": 2.3e-16, "450 K": 5.4e-17}, "its_activation_energy_near_300_K_eV": -0.03}}, "hole_capture": {"reaction": "Ru_Ga(0) + h⁺ → Ru_Ga(+1)", "centre": "neutral", "energy_released_eV": {"HSE06": 0.46, "DD-r²SCAN": 0.49, "HISS": 0.43, "r²SCAN": 0.37}, "barrier_on_the_curves_eV": {"HSE06": 0.09, "DD-r²SCAN": 0.15, "HISS": 0.04, "r²SCAN": 0.09}, "Marcus's_barrier_eV": {"HSE06": 0.09, "DD-r²SCAN": 0.15, "HISS": 0.04, "r²SCAN": 0.09}, "emitted_light_eV": {"HSE06": 0.26, "DD-r²SCAN": 0.31, "HISS": 0.19, "r²SCAN": 0.22}, "its_width_at_0_K_eV": {"HSE06": 0.12, "DD-r²SCAN": 0.12, "HISS": 0.14, "r²SCAN": 0.11}, "absorbed_light_that_frees_the_carrier_eV": {"HISS": 0.66}, "direct_multiphonon_cross_section_at_300_K_cm²": {"HSE06": 2.2e-15, "DD-r²SCAN": 3.7e-16, "HISS": 9.2e-15, "r²SCAN": 2.5e-15}, "its_range_among_the_hybrids_in_decades": 1.4, "in_HSE06": {"coupling_eV_per_u½Å": 0.013, "coupling_taken_at": "Ru_Ga(+1)", "Sommerfeld_factor_at_300_K": 1.0, "coefficient_at_300_K_cm³_per_s": 3.9e-08, "cross_section_cm²": {"150 K": 3.9e-16, "450 K": 4.3e-15}, "its_activation_energy_near_300_K_eV": 0.05}}, "agreement_between_methods": {"the_level_lies": {"in the gap's upper half": "HSE06 and DD-r²SCAN", "in the gap's lower half": "HISS", "outside the gap": "r²SCAN"}, "the_lower_barrier_on_the_curves_is": {"the electron's": "HSE06 and DD-r²SCAN", "the hole's": "HISS", "neither, within 0.05 eV or both too high": "r²SCAN"}, "the_electron's_capture_is": {"not inverted": "HSE06, DD-r²SCAN and r²SCAN", "inverted": "HISS"}, "the_hole's_capture_is": {"inverted": "HSE06, DD-r²SCAN, HISS and r²SCAN"}, "range_of_λ_among_the_hybrids_as_percent_of_its_mean": 31}, "atoms_in_HSE06": {"orbital_that_takes_the_carrier": "By Löwdin's projections at x = 0.5 and one k-point, which can make like atoms differ, it has 37% on Ru1 (mostly d), 14% on As1 (mostly p) and 9% on As4 (mostly p), and 8% on the half of the atoms that is furthest from the defect.", "bonds_and_near_distances_that_change_most_Å_from_+1_to_0": ["Ga2–As1 2.541 → 2.469", "As4–Ga1 2.539 → 2.472", "As1–Ru1 2.375 → 2.413", "As1–In3 2.667 → 2.639", "In2–As1 2.667 → 2.639", "In1–As2 2.664 → 2.638"], "columns": "atom | place at x = 0, in Å from the defect's middle | move to x = 1, in Å | moments at x = 0 and 1, in μB | Bader charges likewise", "nearest_atoms": ["Ru1 | 0.00 0.00 0.00 | 0.00 0.01 0.12 | 0.00 0.61 | 0.09 0.12", "As1 | 0.00 1.98 1.31 | 0.00 0.14 -0.02 | 0.00 0.06 | -0.58 -0.68", "As2 | -1.99 0.02 -1.29 | 0.04 -0.01 0.02 | 0.00 0.01 | -0.58 -0.58", "As3 | 1.99 0.02 -1.29 | -0.04 -0.01 0.02 | 0.00 0.01 | -0.58 -0.58", "As4 | 0.00 -1.98 1.32 | 0.00 -0.12 -0.06 | 0.00 0.04 | -0.58 -0.65", "Ga1 | 0.00 -4.13 -0.01 | 0.00 -0.09 0.02 | 0.00 0.03 | 0.81 0.81", "In1 | -2.06 -2.07 -2.95 | 0.01 0.01 0.03 | 0.00 0.02 | 0.82 0.82", "Ga2 | 0.00 4.15 -0.02 | 0.00 0.09 0.04 | 0.00 0.03 | 0.81 0.81", "In2 | 2.08 2.07 2.97 | -0.03 0.03 -0.02 | 0.00 0.00 | 0.82 0.82", "In3 | -2.08 2.07 2.97 | 0.03 0.03 -0.03 | 0.00 0.00 | 0.82 0.82"]}, "curves_in_HSE06": {"columns": "x | Q in u½Å | the cell's energy in eV above its own minimum, of Ru_Ga(+1) | of Ru_Ga(0). Brackets mark a point that the curve leaves out, as one charge's electrons are changing their state there or before it, and a dash one that wasn't obtained.", "points": ["-3.87 | -12.96 | 2.576 | –", "-2.81 | -9.42 | 1.392 | –", "-1.83 | -6.14 | 0.598 | –", "-0.88 | -2.96 | 0.139 | (0.394)", "0.00 | 0.00 | 0.000 | 0.168", "0.25 | 0.84 | 0.011 | 0.096", "0.50 | 1.67 | 0.045 | 0.043", "0.75 | 2.51 | 0.102 | 0.011", "1.00 | 3.35 | 0.181 | 0.000", "1.89 | 6.32 | 0.647 | 0.151", "2.76 | 9.24 | 1.377 | 0.613", "3.63 | 12.15 | (2.317) | 1.402", "4.56 | 15.26 | – | 2.593"]}, "host_crystal": {"primitive_cell_Å": ["4.1530 0.0000 0.0000", "0.0000 4.1530 0.0000", "0.0000 0.0000 5.9224"], "supercell_matrix": [[3, -3, 0], [3, 3, 0], [0, 0, 3]], "nearest_image_Å": 17.6, "means_over_directions_in_HSE06": {"optical_permittivity": 11.64, "static_permittivity": 14.2, "mean_longitudinal_optical_phonon_meV": 32}, "masses_of_one_band_and_valley_in_HSE06": {"electron": {"density_of_states": 0.037, "harmonic_mean": 0.037}, "hole": {"density_of_states": 0.45, "harmonic_mean": 0.088}}}, "notes_on_the_results": {"notes_with_values_in_HSE06_unless_they_name_another_method": ["In r²SCAN the level lies outside the gap, so one of the two charges would give up its carrier to a band.", "In this host bonds that should be equal can come out slightly unequal. "]}, "run_times": ["HSE06 relaxation and search for lower electronic states in our DFT code, 3 runs (216 atoms): 42 to 66 s each on one H100.", "HSE06 in our DFT code: both charges' relaxations, the points of both curves, and the searches for lower electronic states (216 atoms): 467 s on one H100.", "HSE06 relaxation of the perfect supercell, and band edges in the primitive cell, in our DFT code (216 atoms): 20 s on one H100.", "HSE06 electron–phonon couplings with the band edges in our DFT code (216 atoms): 297 s on one H100.", "DD-r²SCAN in our DFT code: both charges' relaxations, the points of both curves, and the searches for lower electronic states (216 atoms): 591 s on one H100.", "DD-r²SCAN relaxation of the perfect supercell, and band edges in the primitive cell, in our DFT code (216 atoms): 20 s on one H100.", "HISS in our DFT code: both charges' relaxations, the points of both curves, and the searches for lower electronic states (216 atoms): 571 s on one H100.", "HISS relaxation of the perfect supercell, and band edges in the primitive cell, in our DFT code (216 atoms): 32 s on one H100.", "r²SCAN in our DFT code: both charges' relaxations, the points of both curves, and the searches for lower electronic states (216 atoms): 3,818 s on 32 vCPUs (AMD EPYC 9755).", "r²SCAN relaxation of the perfect supercell, and band edges in the primitive cell, in our DFT code (216 atoms): 93 s on 32 vCPUs (AMD EPYC 9755)."]}